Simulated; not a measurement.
{"formula": "Zn2GeO4", "space_group": "P4_122", "property": "spin–orbit splittings at the band edges", "method": {"name": "r²SCAN with spin–orbit coupling", "program": "dft", "known_error": "In our tests on 11 semiconductors with no atom heavier than tellurium, r²SCAN's split-off energies were typically 5% under the measured ones (in Carrier and Wei, arXiv:cond-mat/0403409), while its gaps are usually too narrow, and its spin splittings have had only one test against measurement (Sakano et al., arXiv:1205.3005)."}, "notes": ["The bands, and so the gap, were made self-consistent with spin–orbit coupling, with no atom moved.", "Coordinates of k are in the reciprocal axes of the conventional cell.", "The remaining notes are on the crystal's structure and ground state.", "The gap of an oxide of Zn, Cd, In or tetravalent Sn in r²SCAN is often half the real one."], "values": {"r²SCAN_gap_without_the_coupling_eV": 2.43, "r²SCAN_gap_with_the_coupling_eV": 2.43, "valence_top_at": "near k = (0, 0, 0.33)", "conduction_bottom_at": "Γ", "valence_spin_splitting_meV": 1, "conduction_spin_splitting_meV": 0, "conduction_spin_splitting_coefficient_α_eV_Å": "under 0.05"}, "measured": ["Measured on Zn2GeO4 (R-3): band gap 4.68 eV.", "Measured on Zn2GeO4 (R-3): band gap 4.4 eV (powder, diffuse reflectance)."], "structure": {"cell": {"a": 5.935, "c": 8.256}, "sites": [["Zn", "4a", 0, 0.2427, 0], ["Zn", "4c", 0.2513, 0.2513, 0.375], ["Ge", "4b", 0.5, 0.2476, 0], ["O", "8d", 0.0326, 0.271, 0.7466], ["O", "8d", 0.2707, 0.4816, 0.9805]], "relaxed_in": "r²SCAN", "starting_structure": "a calculated one from the Open Quantum Materials Database"}, "ground_state": {"method": "r²SCAN", "program": "dft", "energy_above_hull_meV_per_atom": 0, "magnetic_order": "none"}, "notes_on_the_results": {"notes": ["Without the coupling, neither edge is a threefold level that lies clear of the other bands, so no split-off energy is given.", "Spins at the valence edge: the band's two branches lie 1.3 meV apart. The edge lies 0.127 Å⁻¹ from Z, where time reversal makes them meet, and 2.5 meV higher than the band there. That is more than the splitting, so the edge has been moved by something else, and no linear coefficient describes it.", "Spins at the conduction edge: the band's two branches lie within 1 meV of each other. Near Γ they have no splitting that is linear in k, or one with a coefficient under 0.05 eV Å."]}, "run_times": {"this_property": ["r²SCAN+SOC single point with band energies (28 atoms, 36 k-points, with a search for the band edges over many further k-points): 76 s on 16 vCPUs (AMD EPYC)."]}}